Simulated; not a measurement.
{"formula": "CaThH4", "space_group": "P4/mmm", "property": "plasma frequency and Fermi velocity", "method": {"name": "r²SCAN", "program": "The DFT code and BoltzTraP2 26.3.1", "known_error": "In our tests on 28 metals, its plasma frequencies missed the measured ones by 13% in the median and were mostly too high, most of all in the magnets Fe and FeSn, at 1.7 and 2.6 times the measured."}, "notes": ["BoltzTraP2 interpolated the bands from 245 irreducible k-points. The sums over the Fermi surface are at 300 K, without spin–orbit coupling. The plasma frequency is Drude's, unscreened. All electrons are taken to have one mean free path λ, which isn't calculated. Correlations that make electrons heavier are left out."], "values": {"plasma_frequency_eV": 3.71, "rms_fermi_velocity_1e5_m_per_s": 5.39, "resistivity_times_mean_free_path_1e-16_ohm_m2": 19.8, "lowest_plasma_frequency_eV": 3.13, "highest_plasma_frequency_eV": 4.66, "resistivity_times_mean_free_path_along_best_axis_1e-16_ohm_m2": 12.7, "resistivity_times_mean_free_path_along_worst_axis_1e-16_ohm_m2": 27.6}, "structure": {"cell": {"a": 3.813, "c": 5.483}, "sites": [["Ca", "1a", 0, 0, 0], ["Th", "1d", 0.5, 0.5, 0.5], ["H", "4i", 0, 0.5, 0.2513]], "relaxed_in": "r²SCAN", "starting_structure": "a calculated one from the Alexandria database"}, "ground_state": {"method": "r²SCAN", "program": "dft", "energy_above_hull_meV_per_atom": 0, "magnetic_order": "none"}, "notes_on_the_results": {"notes": ["The plasma frequency is 3.13 eV in the ab plane and 4.66 along c, with a root mean square of 3.71. On their own k-mesh, these sums have 0.24 states per eV and atom at the Fermi level.", "The resistivity times λ is 27.6 × 10⁻¹⁶ Ω m² in the ab plane and 12.7 along c, with a harmonic mean of 19.8."]}, "run_times": {"this_property": ["r²SCAN single point with band energies, 3 runs (6 atoms, 500 k-points): from 4 s (bands at 245 k-points) to 9 s (bands at 100 k-points) on 4 vCPUs, summing to 18 s.", "BoltzTraP2, band interpolation and Boltzmann transport, 2 runs (6 atoms, 2 bands): 4 s (100 irreducible k-points) and 4 s (245 irreducible k-points) on 4 vCPUs (AMD EPYC).", "Together these used 1.7 vCPU-minutes."]}}